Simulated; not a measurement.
{"formula": "Li3Y2BiSe6", "space_group": "C2/m", "property": "spin–orbit splittings at the band edges", "method": {"name": "r²SCAN with spin–orbit coupling", "program": "dft", "known_error": "In our tests on 11 semiconductors with no atom heavier than tellurium, r²SCAN's split-off energies were typically 5% under the measured ones (in Carrier and Wei, arXiv:cond-mat/0403409), while its gaps are usually too narrow, and its spin splittings have had only one test against measurement (Sakano et al., arXiv:1205.3005)."}, "notes": ["The bands, and so the gap, were made self-consistent with spin–orbit coupling, with no atom moved.", "The crystal has an inversion, which with time reversal keeps every level twofold, so no band's spins are split.", "Coordinates of k are in the reciprocal axes of the conventional cell.", "The remaining notes are on the crystal's structure and ground state.", "Without spin–orbit coupling, the gap in r²SCAN of a compound of Pb, Bi or Po can be far wider than the real one, as it is in PbTe and Bi₂Te₃.", "With spin–orbit coupling a gap in r²SCAN is usually too narrow, so it needn't be nearer the real one than the gap without."], "values": {"r²SCAN_gap_without_the_coupling_eV": 2.55, "r²SCAN_gap_with_the_coupling_eV": 2.09, "valence_top_at": "near k = (0.19, 0.25, 0.18)", "conduction_bottom_at": "zone-boundary point k = (0, 1, 0)", "valence_spin_splitting_meV": 0, "valence_spin_splitting_coefficient_α_eV_Å": 0, "conduction_spin_splitting_meV": 0, "conduction_spin_splitting_coefficient_α_eV_Å": 0}, "structure": {"cell": {"a": 7.082, "b": 12.271, "c": 6.935, "beta": 109.9}, "sites": [["Li", "2a", 0, 0, 0], ["Li", "4g", 0, 0.3404, 0], ["Y", "4h", 0, 0.1674, 0.5], ["Bi", "2d", 0, 0.5, 0.5], ["Se", "4i", 0.2453, 0, 0.7548], ["Se", "8j", 0.2454, 0.1696, 0.2454]], "relaxed_in": "r²SCAN", "starting_structure": "a calculated one from the Alexandria database"}, "ground_state": {"method": "r²SCAN", "program": "dft", "energy_above_hull_meV_per_atom": 4, "magnetic_order": "none"}, "notes_on_the_results": {"notes": ["Without the coupling, the conduction edge at the zone-boundary point k = (0, 1, 0) has three levels within 571 meV. With it, the second pair of levels there lies 426 meV higher than the first, and the third 1.19 eV higher. The closest fit to one threefold level has a split-off energy of 893 meV, with the reverse of the coupling's sign in p orbitals. That doesn't count as a value, since levels so far apart may be unrelated, and fit by chance.", "Without the coupling, the valence edge isn't a threefold level that lies clear of the other bands, so it gets no split-off energy."]}, "run_times": {"this_property": ["r²SCAN+SOC single point with band energies (12 atoms, 36 k-points, with a search for the band edges over many further k-points): 10 s on 16 vCPUs (AMD EPYC)."]}}